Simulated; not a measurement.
{"formula": "BaF2", "space_group": "Fm-3m", "property": "an insulator's onset of absorption, refractive index and limiting solar efficiency", "method": {"name": "an absorption spectrum, starting from the crystal as relaxed in r²SCAN", "program": "dft", "settings": {"gap": "own", "wavelength": 589, "thickness": 500}, "run_in": "r²SCAN", "by_quantity": ["optical gap: r²SCAN with independent particles and r²SCAN's gap, where absorption reaches 1 per μm; by direct transitions alone, 0.12 eV above the indirect gap", "birefringence: r²SCAN with independent particles and r²SCAN's gap, at 589 nm; in size", "birefringence: r²SCAN with independent particles and r²SCAN's gap, at long wavelengths; in size", "electronic permittivity: r²SCAN with independent particles and r²SCAN's gap", "refractive index: r²SCAN with independent particles and r²SCAN's gap, at 589 nm", "refractive index: r²SCAN with independent particles and r²SCAN's gap, at long wavelengths"], "in_general": "Direct transitions are summed as independent particles, usually on r²SCAN's bands, and all are moved by one shift, to the chosen method's least direct gap. Excitons, local fields, phonons and spin–orbit coupling are left out. Abbe numbers are typically a quarter too high, and absorption near the edge is often only half the measured. The DFT code gives the shifted dielectric function and the gap's transitions, from few k-points, since it interpolates by k·p theory. Our own scripts work out the absorption, indices, Kane energy and a film's limiting efficiency under NREL's ASTM G173 spectrum."}, "structure": {"cell": {"a": 6.195}, "sites": [["Ba", "4a", 0, 0, 0], ["F", "8c", 0.25, 0.25, 0.25]], "relaxed_in": "r²SCAN", "starting_structure": "a measured one from the Crystallography Open Database"}, "values": {"photon_energy_at_which_absorption_reaches_1_per_μm_in_eV": "7.53 (by direct transitions alone, 0.12 eV above the indirect gap)", "height_of_the_onset_of_absorption_above_the_band_gap_in_eV": 0.12, "Kane_energy_of_the_transition_across_the_least_direct_gap_in_eV": 6.23, "spread_of_the_onset_of_absorption_between_polarisations_in_eV": 0, "absorption_coefficient_at_589_nm_in_per_μm": 0, "limiting_solar_efficiency_of_a_film_500_nm_thick_in_%": 0, "refractive_index_at_589_nm": 1.55, "refractive_index_at_589_nm_if_that_lies_below_the_direct_gap": 1.55, "long-wave_refractive_index_by_independent_particles": 1.54, "electronic_permittivity_by_independent_particles": 2.38, "birefringence_at_589_nm": 0, "birefringence_at_589_nm_if_that_lies_below_the_direct_gap": 0, "long-wave_birefringence_by_independent_particles": 0, "Abbe_number": 71.6}, "notes_on_the_results": {"notes": ["Optical spectrum by independent particles, in the DFT code with r²SCAN, without excitons, local fields, phonons or spin–orbit coupling. The least direct gap is the same as in r²SCAN, 7.52 eV. The band gap in r²SCAN is 7.41 eV, and without phonons nothing is absorbed between the two.", "The transition across r²SCAN's least direct gap, at Γ, is allowed: its Kane energy 2|p|²/m is 6.23 eV, as a mean over polarisations. That is summed over the 3 transitions within about 0.03 eV of the lowest.", "Averaged over polarisations, absorption reaches 1 per μm (10⁴ cm⁻¹) at 7.53 eV, which is 0.12 eV above the band gap of 7.41 eV, and 10 per μm at 8.08 eV. At 589 nm (2.10 eV) there is none.", "Up to 15 eV, the mean ε₂ has peaks of 1.6 at 9.3 eV, 4.6 at 10.7 eV, 3.1 at 12.7 eV and 2.2 at 13.7 eV.", "With the ions held, the mean permittivity is 2.38 in the static limit, for a long-wave index of 1.54. At 589 nm the refractive index is 1.55. The index rises by 0.0077 from 656 to 486 nm, for an Abbe number of 71.6.", "So wide a gap takes little sunlight: a film 500 nm thick would have a limiting efficiency of 0.0%."]}, "run_times": {"this_calculation": ["r²SCAN single point with independent-particle optics, 2 runs (3 atoms, 7×7×7 k-mesh): 3 s (1 k-point for the optics, 15 empty bands) and 11 s (20 empty bands) on 4 vCPUs (AMD EPYC)."]}}